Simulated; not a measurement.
{"formula": "SrMoO3", "space_group": "P4/mmm", "property": "magnetic ordering temperature, exchange couplings and magnons", "method": {"name": "r²SCAN linear response, with a classical Monte Carlo", "program": "The DFT code and UppASD 6.0.2", "known_error": "Our tests had too few crystals with such spins to give its error, but a weak ferromagnet's temperature can be over ten times too high."}, "notes": ["These values belong to the calculated collinear order, which may well not be the real one, and another order would have others.", "The spins are turned slightly, with all the electrons free to relax, and the energy is mapped on E = −Σ J e·e over pairs of unit vectors, so a positive J favours parallel spins.", "The response is on a k-mesh of 686 points, with 112 empty bands and a smearing of 0.1 eV.", "The response leaves out the U with which the crystal was relaxed.", "The Curie–Weiss temperature is much rougher than an ordering temperature, and can have the wrong sign where couplings compete.", "A coupling's neighbours are the number of such pairs that an atom of its first site has, on average.", "The remaining notes are on the crystal's structure and ground state.", "r²SCAN+U can choose the wrong magnetic order, or give one to a crystal that really has none.", "With a U, an order of the d orbitals can distort a crystal far more than it really does."], "caution": "Some of these results are doubtful; see the notes after them.", "structure": {"cell": {"a": 4.063, "c": 3.905}, "sites": [["Sr", "1a", 0, 0, 0], ["Mo", "1d", 0.5, 0.5, 0.5], ["O", "1c", 0.5, 0.5, 0], ["O", "2e", 0, 0.5, 0.5]], "relaxed_in": "r²SCAN+U (U = 2.7 eV on Mo)", "starting_structure": "a calculated one from the Materials Project"}, "values": {"neel_temperature_K": 583, "mean_field_temperature_K": 766, "curie_weiss_temperature_K": -398, "model_keeps_the_order": true, "magnon_bandwidth_meV": 308, "fastest_magnon_speed_km_per_s": 110, "slowest_magnon_speed_km_per_s": 52, "mean_spins_with_what_they_induce_μB": {"Mo": 1.51}, "chief_couplings": [{"pair": "Mo–Mo", "distance_Å": 3.91, "neighbours": 2, "spins": "parallel", "J_meV": 9.8}, {"pair": "Mo–Mo", "distance_Å": 4.06, "neighbours": 4, "spins": "opposed", "J_meV": -31.5}, {"pair": "Mo–Mo", "distance_Å": 5.64, "neighbours": 8, "spins": "opposed", "J_meV": -6.3}, {"pair": "Mo–Mo", "distance_Å": 7.81, "neighbours": 2, "spins": "parallel", "J_meV": 8.2}, {"pair": "Mo–Mo", "distance_Å": 8.13, "neighbours": 4, "spins": "parallel", "J_meV": 4.5}, {"pair": "Mo–Mo", "distance_Å": 8.8, "neighbours": 8, "spins": "opposed", "J_meV": 4.0}]}, "ground_state": {"method": "r²SCAN+U", "program": "dft", "energy_above_hull_meV_per_atom": 30, "magnetic_order": "antiferromagnetic"}, "notes_on_the_results": {"notes": ["An oxide or a halide without a gap is often a false metal, whose couplings can be far from the real crystal's.", "In this calculation it is a metal.", "All of one atom's couplings add up to: Mo +198 meV. In such a sum each counts as positive where it favours this order. The model fades them out between 7 and 14 Å, and each sum is of the faded ones, though the chief couplings are given whole. In the model, parallel spins lie 150 meV per spin above this order, with the structure held.", "In the model this order is stable against every small turn, so no spiral, canting or other order lies lower.", "The magnons are from linear spin-wave theory without anisotropy. The higher magnons would be broadened by the electrons' spin flips.", "The remaining notes are on the crystal's structure and ground state.", "The crystal's relaxation began in space group Pm-3m with 5 atoms in the primitive cell, and didn't keep that symmetry.", "The crystal lies 30 meV per atom above another structure of this formula, one from the Materials Project in space group P-1.", "The crystal comes out as a metal with its U, which suits insulators: a U favours moments, and an order of charges or orbitals that would open a gap can be missed."]}, "run_times": {"this_property": ["r²SCAN single point (10 atoms, 175 k-points, spin-polarised, light settings): 10 s on 4 vCPUs (AMD EPYC).", "r²SCAN single point with exchange couplings (10 atoms, 686 k-points, spin-polarised): 4.2 min on 16 vCPUs (AMD EPYC).", "UppASD, classical Heisenberg Monte Carlo temperature scan with the model's ground state and spin waves (2 spins and 178 couplings per cell, supercells of some thousands of spins): 42 s on 16 vCPUs (AMD EPYC).", "Together these used 80 vCPU-minutes."]}}